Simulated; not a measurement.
{"formula": "CrMnGaC", "space_group": "P-3m1", "property": "electric field gradients and quadrupole couplings", "method": {"name": "r²SCAN", "program": "dft", "known_error": "In our tests on 74 crystals, none a known magnet or with a U, 83 quadrupole couplings lay typically 10% from the measured ones, but small ones can be far off, and in four salts with nearly degenerate d orbitals Fe's Mössbauer splittings were mostly 1.6 to 3 times too large."}, "notes": ["The gradients are for atoms at rest. Vzz is the tensor's principal value of largest size. A coupling is the size of eQVzz/h, for the isotope's tabulated quadrupole moment Q (Stone, IAEA, INDC(NDS)-0833, 2021). A site's number counts its element's sites in the structure's order.", "The gradients are those of the magnetic state, whose order, uneven filling of the orbitals or slight distortion can give a site a gradient or an asymmetry that the structure's symmetry forbids. Where it makes a site's atoms differ, the largest is given. An NQR line leaves out the hyperfine field of that order, which would split it.", "The remaining notes are on the crystal's structure and ground state.", "r²SCAN puts the magnetic metals Cr, Fe and Co too low in energy beside many of their compounds, so one that has been made can seem unstable, most of all where that element is among its competing phases.", "r²SCAN can give a metal moments that are too large, or that the real one lacks, and can choose the wrong order."], "caution": "Some of these results are doubtful; see the notes after them.", "values": {"sites": {"Cr": {"Vzz_1e21_V_per_m2": -0.38, "asymmetry": 0.06, "isotope": "53Cr", "quadrupole_coupling_size_MHz": 1.37, "highest_NQR_line_MHz": 0.685}, "Mn": {"Vzz_1e21_V_per_m2": -1.6, "asymmetry": 0.37, "isotope": "55Mn", "quadrupole_coupling_size_MHz": 12.7, "highest_NQR_line_MHz": 3.72}, "Ga": {"Vzz_1e21_V_per_m2": -11.9, "asymmetry": 0.01, "Vzz_axis": "along c", "isotope": "69Ga", "quadrupole_coupling_size_MHz": 49.2, "highest_NQR_line_MHz": 24.6}, "C1": {"Vzz_1e21_V_per_m2": 0.45, "asymmetry": 0.68}, "C2": {"Vzz_1e21_V_per_m2": -0.43, "asymmetry": 0.81}}}, "structure": {"cell": {"a": 2.887, "c": 12.54}, "sites": [["Cr", "2d", "1/3", "2/3", 0.0868], ["Mn", "2d", "1/3", "2/3", 0.4119], ["Ga", "2d", "1/3", "2/3", 0.75], ["C", "1a", 0, 0, 0], ["C", "1b", 0, 0, 0.5]], "relaxed_in": "r²SCAN", "starting_structure": "a calculated one from the Open Quantum Materials Database"}, "ground_state": {"method": "r²SCAN", "program": "dft", "energy_above_hull_meV_per_atom": 20, "magnetic_order": "antiferromagnetic"}, "notes_on_the_results": {"notes": ["By Löwdin's projections, Ga's p orbital along the axis of Vzz holds 1.00 electrons, and the two across it 0.67 each on average. These counts move charge from anions to cations, so they compare only between sites with like neighbours, and to about 0.03 electron. In our tests such counts followed large changes of a gradient, but not always those of about 10%.", "At Cr, Mn, C1 and C2, a coarser mesh of k-points may change the gradient by up to a quarter, or by 0.04 × 10²¹ V/m² where it is small.", "Where the asymmetry is near 1, Vzz's sign and axis say little.", "The remaining notes are on the crystal's structure and ground state.", "In its magnetic order, a distortion strains the crystal by up to 0.7% and shifts atoms by up to 0.06 Å, which is averaged out in the structure that is given."]}, "run_times": {"this_property": ["r²SCAN single point with electric field gradients, 2 runs (16 atoms, spin-polarised): 39 s (480 k-points) and 78 s (1,296 k-points) on 16 vCPUs (AMD EPYC).", "r²SCAN single point (16 atoms, 800 k-points, spin-polarised): 65 s on 16 vCPUs (AMD EPYC).", "Together these used 49 vCPU-minutes."]}}